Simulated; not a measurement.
{"formula": "TiMn2As4", "space_group": "C2/m", "property": "altermagnetism and spin splitting", "method": {"name": "r²SCAN", "program": "dft", "known_error": "Its classing of a given order agreed with a second analysis for all 137 antiferromagnets in our tests, so it is as sure as the calculated order and structure."}, "notes": ["In the calculated order, spins are opposed in all of the Mn–Mn pairs at 3.22 Å and in none at 3.55 Å. The real crystal's pattern can be another.", "The remaining notes are on the crystal's structure and ground state.", "r²SCAN can give a metal moments that are too large, or that the real one lacks, and can choose the wrong order."], "values": {"is_altermagnet": false, "largest_spin_moment_within_a_sphere_μB": 3.18}, "structure": {"cell": {"a": 12.918, "b": 3.548, "c": 6.216, "beta": 114.17}, "sites": [["Ti", "2a", 0, 0, 0], ["Mn", "4i", 0.2476, 0, 0.2823], ["As", "4i", 0.1527, 0, 0.8328], ["As", "4i", 0.389, 0, 0.6941]], "relaxed_in": "r²SCAN", "starting_structure": "a calculated one from the Alexandria database"}, "ground_state": {"method": "r²SCAN", "program": "dft", "energy_above_hull_meV_per_atom": 99, "magnetic_order": "antiferromagnetic"}, "notes_on_the_results": {"notes": ["It isn't an altermagnet, since a translation takes one spin's atoms to the other's, which makes the two spins' bands the same at every k-point. None of the orders that were searched is one."]}}